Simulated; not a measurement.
{"formula": "LiSbTeO6", "space_group": "P-31c", "property": "Bader charges", "method": {"name": "r²SCAN, with Bader's analysis of the density", "program": "our DFT code", "known_error": "In our tests on over 100 crystals, our DFT code's and VASP's mean charges of an element differed by 0.01 e in the median, and by about 0.3 e at most, in perchlorates, where our DFT code's match a calculation with all the electrons."}, "notes": ["A Bader charge is not an oxidation state: in a salt it's usually smaller, and in an alloy it also counts how the atoms share the space.", "Our own script averages the atoms' charges, and gives any maximum of the density on a bond between two like atoms of a non-metal or metalloid to those atoms.", "The values leave out spin–orbit coupling.", "The remaining notes are on the crystal's structure and ground state.", "The gap in r²SCAN is typically 20 to 30% too narrow, by our tests."], "structure": {"cell": {"a": 5.179, "c": 9.464}, "sites": [["Li", "2b", 0, 0, 0], ["Sb", "2c", "1/3", "2/3", 0.25], ["Te", "2d", "2/3", "1/3", 0.25], ["O", "12i", 0.0086, 0.3693, 0.637]], "relaxed_in": "r²SCAN", "starting_structure": "a calculated one from the Alexandria database"}, "values": {"mean_charges_e": {"Li": 0.93, "Sb": 3.05, "Te": 3.4, "O": -1.23}, "mean_basin_volumes_Å3": {"Li": 3.8, "Sb": 9.1, "Te": 8.6, "O": 14.7}}, "ground_state": {"method": "r²SCAN", "program": "our DFT code", "energy_above_hull_meV_per_atom": 0, "magnetic_order": "none"}, "run_times": {"this_property": ["Our DFT code, r²SCAN single point with Bader charges (18 atoms, 196 k-points): 17 s on 4 vCPUs (AMD EPYC)."]}}